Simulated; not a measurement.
{"material": "amorphous SiO₂/largely crystalline HfO₂ with an oxide layer of 75% Eu and 25% U", "family": "dipole layers between amorphous silica and largely crystalline hafnia", "design": {"dopant": "Eu", "codopant": "U", "share": 25}, "added_cations_1e14_per_cm2": {"Eu": 5.44, "U": 1.81}, "method": "Learned potentials made this structure. NEP89 quenched the two films, and PET-MAD relaxed them, and then, with every mass set to 25 u, melted the middle of the stack at 5000 K, held it at 3200 K for 4.5 ps, cooled it to 1400 K in 9 ps and then to 100 K, and relaxed it. r²SCAN in VASP at 420 eV (PAW, Γ point, dipole correction) then relaxed it for up to 12 steps, towards 0.12 eV/Å. Atoms tagged 0 stayed where the potentials put them, and those tagged 2 moved as one body. A threshold shift is the vacuum step of a blank, which is the same stack with a layer of HfO₂, less this stack's. The learned potential is poor for open 4f shells, so it melted Y in place of Eu, and only the DFT relaxation tells the two apart. There Eu is trivalent, with its 4f electrons held in the core, so their levels are left out of the gap. Our DFT code has no PAW file of Eu, Gd or Yb with 4f in the core, so VASP calculated these cells. The undoped ones are our DFT code's.", "check_against_measurements": "This method missed its check: for six elements, differences between mean shifts were 0.32 V off, where 0.25 was allowed and predicting no change gives 0.44. That supports a large change's direction, and not its size. The other quantities are unchecked. No measured shift was compared for Eu. No measured shift was compared for U.", "limits": "There is no silicon channel, gate metal or fixed charge, and the layer was put at the interface by hand. The potentials have no explicit long-range electrostatics. PET-MAD's energies favour large dipoles more than r²SCAN's do, so it probably exaggerates differences between layers. The slab's free faces can set its gap. The melt's height is fixed by an assumed volume for each oxide, which the added thickness mostly repeats.", "note": "This is one small glass. Its step scatters from glass to glass by 0.6 to 1.2 V, depending on the layer, so only the mean of many is a prediction. A state's shares are of its weight inside VASP's PAW spheres, and another division would give other shares.", "zero_of_the_shifts": "The blank only adds HfO₂ to HfO₂, which should shift nothing, yet its vacuum step lies 0.26 ± 0.05 V from that of the stack with no layer, for an unknown cause. So the zero of these shifts is unsure by about that much, and those from the blank were mostly more negative than the measured ones.", "threshold_shift_of_all_cells_V": {"mean": -0.337, "standard_error": 0.071, "cells": 123, "mean_from_the_stack_with_no_layer": -0.099}, "r2SCAN": {"vacuum_step_hafnia_less_silica_eV": -1.0, "slab_gap_eV": 1.592, "highest_filled_state_shares": {"O": 0.77, "Si": 0.0, "Hf": 0.02, "U": 0.15, "Eu": 0.05}, "lowest_empty_state_shares": {"O": 0.04, "Si": 0.0, "Hf": 0.01, "U": 0.95, "Eu": 0.0}, "threshold_shift_V": -0.895, "largest_force_left_eV_per_angstrom": 0.243, "dopants": {"Eu": {"effective_coordination_number": 5.64, "oxygen_bond_angstrom": 2.328, "share_of_its_oxygens_on_Si": 0.37, "share_of_its_oxygens_on_Hf": 0.6}, "U": {"effective_coordination_number": 5.13, "oxygen_bond_angstrom": 2.061, "share_of_its_oxygens_on_Si": 0.08, "share_of_its_oxygens_on_Hf": 0.58}}, "Si_O_Si_bridges": 43, "oxygens_on_one_Si": 10, "O_O_bonds": 0}, "structure_from_the_learned_potentials": {"cell_angstrom": [10.5, 10.5, 30.0], "elements": "O O O O Si Si O Si Si Si Si O O Si O O O O Si O O O Si O O O Si Si O Si Si Si Si O O O O Si O O O Si O Si O O O O Si O O O O O O Si Si O Si O O O O O Si O O O O Si O O Hf O O O O O O O O O O O O O O Hf O Hf O Hf O O Hf O O O O O Hf Hf O Hf O O O O O Hf O Hf Hf Hf O Hf O Hf O Hf O O O O O O Hf Hf Hf O Hf O O O Hf Hf Hf O O O O Hf Hf O O O O O U O O O O Eu O O Eu Eu O Eu O U Eu O O Eu O", "tags": "11100110101111110100100100100100010101110111101110000011010011101010010111211112112221122211221212112121222222211222121212121112221211212112111211111111111111111111111", "positions_angstrom": [[0.167, 1.95, 11.925], [8.271, 5.924, 13.17], [1.852, 3.824, 11.144], [1.158, 9.436, 7.543], [10.282, 9.322, 8.349], [8.039, 6.769, 11.804], [7.392, 9.422, 17.203], [3.871, 9.848, 6.857], [3.386, 6.097, 15.163], [7.702, 5.45, 6.808], [3.491, 0.409, 9.718], [4.352, 6.81, 11.438], [1.223, 6.477, 10.718], [9.303, 8.967, 13.055], [7.989, 8.29, 12.37], [5.76, 6.075, 20.608], [6.388, 6.367, 6.609], [0.162, 8.246, 12.4], [8.786, 3.986, 9.202], [4.925, 8.612, 6.687], [10.25, 4.453, 9.66], [4.45, 1.598, 9.178], [5.206, 7.167, 7.37], [3.441, 4.701, 14.399], [5.641, 7.363, 8.935], [8.546, 9.056, 5.769], [4.755, 7.497, 12.912], [4.771, 2.083, 7.665], [7.656, 3.997, 6.074], [1.194, 4.949, 10.143], [1.164, 9.407, 5.931], [3.706, 4.853, 8.265], [9.131, 0.048, 6.172], [4.744, 5.004, 9.562], [3.899, 6.18, 7.33], [7.883, 3.285, 10.369], [9.299, 10.493, 7.802], [7.078, 2.5, 11.611], [9.911, 1.518, 14.545], [5.769, 6.378, 13.532], [9.624, 7.906, 7.888], [1.696, 2.146, 11.535], [3.49, 7.366, 13.998], [9.526, 1.499, 13.02], [4.165, 10.261, 11.014], [0.422, 7.996, 5.523], [2.116, 1.179, 10.246], [6.79, 6.229, 10.956], [5.388, 6.379, 10.208], [3.931, 3.467, 7.434], [6.352, 2.299, 7.533], [4.395, 0.877, 6.622], [0.125, 0.099, 5.466], [2.744, 9.601, 5.672], [9.564, 8.709, 14.625], [5.279, 0.066, 12.193], [9.46, 7.758, 6.253], [2.746, 2.162, 12.732], [7.792, 2.586, 6.88], [8.871, 6.288, 6.033], [5.847, 3.43, 12.019], [8.221, 2.403, 12.749], [7.239, 7.442, 15.345], [8.246, 1.367, 5.89], [7.161, 6.111, 14.383], [8.867, 2.793, 8.091], [10.27, 3.239, 16.891], [2.251, 5.004, 8.964], [7.91, 5.144, 8.414], [0.106, 7.654, 10.884], [3.472, 9.816, 8.445], [0.131, 8.977, 9.909], [10.045, 0.978, 20.34], [0.494, 1.019, 18.474], [1.624, 9.576, 24.532], [8.68, 7.836, 18.872], [4.651, 6.192, 16.18], [3.428, 4.516, 18.532], [8.518, 2.583, 20.859], [6.866, 6.078, 24.534], [3.271, 9.451, 20.867], [3.57, 7.55, 18.654], [1.938, 7.826, 22.715], [9.681, 9.581, 24.482], [9.678, 6.085, 24.489], [5.904, 3.852, 19.173], [7.513, 2.827, 17.116], [5.718, 0.828, 24.103], [4.468, 4.335, 22.522], [8.31, 6.081, 23.012], [5.749, 9.564, 20.676], [4.631, 7.866, 20.434], [4.468, 0.828, 22.517], [7.194, 4.33, 22.719], [7.314, 6.239, 19.337], [7.193, 0.829, 22.718], [3.243, 6.079, 20.799], [4.424, 6.088, 24.48], [8.609, 6.116, 20.929], [0.615, 2.729, 20.352], [5.722, 4.33, 24.106], [4.337, 0.657, 20.351], [7.192, 7.83, 22.721], [4.434, 4.434, 20.398], [1.941, 0.828, 22.715], [9.72, 0.83, 22.528], [9.68, 2.579, 24.483], [6.867, 9.58, 24.534], [1.939, 4.332, 22.709], [3.056, 9.577, 22.998], [4.425, 9.581, 24.472], [8.855, 8.162, 16.544], [1.623, 9.848, 18.259], [0.476, 0.828, 24.11], [9.72, 4.332, 22.53], [5.718, 7.829, 24.107], [7.026, 5.678, 17.51], [0.476, 4.328, 24.11], [4.199, 2.418, 16.258], [0.474, 7.827, 24.113], [0.864, 4.747, 18.561], [1.622, 6.074, 24.533], [9.619, 6.337, 16.517], [1.623, 2.582, 24.526], [6.086, 7.938, 18.874], [3.656, 2.59, 20.835], [7.416, 2.539, 19.095], [3.059, 6.079, 23.001], [8.308, 9.58, 23.011], [4.426, 2.58, 24.471], [10.093, 4.457, 20.436], [6.867, 2.579, 24.53], [6.055, 1.038, 19.268], [3.081, 0.724, 18.805], [8.31, 2.579, 23.009], [10.066, 7.936, 20.402], [3.057, 2.581, 22.996], [8.591, 0.816, 18.864], [0.626, 6.192, 20.565], [9.721, 7.826, 22.528], [0.577, 9.708, 20.27], [8.787, 4.554, 16.805], [7.257, 9.706, 19.283], [4.468, 7.828, 22.519], [5.38, 8.966, 12.729], [2.068, 6.46, 16.034], [4.891, 0.91, 13.489], [8.679, 4.448, 18.951], [3.48, 0.847, 15.197], [4.957, 10.162, 15.844], [0.937, 7.847, 18.672], [9.246, 6.78, 10.732], [8.561, 9.562, 20.871], [5.553, 4.168, 16.757], [7.256, 4.724, 15.209], [9.199, 10.471, 12.579], [5.434, 8.275, 16.692], [1.858, 2.664, 18.032], [2.707, 9.167, 16.738], [1.404, 8.492, 15.194], [6.492, 0.921, 11.44], [2.115, 6.213, 18.597], [9.688, 1.187, 16.601], [2.435, 10.08, 14.141], [1.755, 1.276, 16.298], [3.914, 3.962, 12.475], [10.473, 9.441, 16.853]]}, "structure_after_r2SCAN": {"cell_angstrom": [10.5, 10.5, 30.0], "elements": "O O O O Si Si O Si Si Si Si O O Si O O O O Si O O O Si O O O Si Si O Si Si Si Si O O O O Si O O O Si O Si O O O O Si O O O O O O Si Si O Si O O O O O Si O O O O Si O O Hf O O O O O O O O O O O O O O Hf O Hf O Hf O O Hf O O O O O Hf Hf O Hf O O O O O Hf O Hf Hf Hf O Hf O Hf O Hf O O O O O O Hf Hf Hf O Hf O O O Hf Hf Hf O O O O Hf Hf O O O O O U O O O O Eu O O Eu Eu O Eu O U Eu O O Eu O", "tags": "11100110101111110100100100100100010101110111101110000011010011101010010111211112112221122211221212112121222222211222121212121112221211212112111211111111111111111111111", "positions_angstrom": [[0.049, 2.026, 11.675], [8.417, 5.986, 13.092], [1.837, 3.824, 11.119], [1.158, 9.436, 7.543], [10.282, 9.322, 8.349], [8.087, 6.808, 11.731], [7.67, 9.536, 17.115], [3.871, 9.848, 6.857], [3.601, 6.088, 15.174], [7.702, 5.45, 6.808], [3.468, 0.417, 9.693], [4.426, 6.873, 11.414], [1.246, 6.48, 10.736], [9.324, 9.03, 12.982], [8.01, 8.33, 12.308], [6.071, 6.138, 20.454], [6.388, 6.367, 6.609], [0.188, 8.26, 12.382], [8.786, 3.986, 9.202], [4.925, 8.612, 6.687], [10.245, 4.486, 9.644], [4.45, 1.598, 9.178], [5.206, 7.167, 7.37], [3.666, 4.636, 14.52], [5.641, 7.363, 8.935], [8.546, 9.056, 5.769], [4.851, 7.538, 12.874], [4.771, 2.083, 7.665], [7.656, 3.997, 6.074], [1.193, 4.962, 10.136], [1.164, 9.407, 5.931], [3.706, 4.853, 8.265], [9.131, 0.048, 6.172], [4.757, 5.004, 9.551], [3.899, 6.18, 7.33], [7.905, 3.284, 10.364], [9.299, 10.493, 7.802], [7.072, 2.513, 11.576], [10.092, 1.556, 14.333], [5.932, 6.485, 13.485], [9.624, 7.906, 7.888], [1.614, 2.145, 11.414], [3.594, 7.291, 13.955], [9.537, 1.533, 12.866], [4.125, 10.296, 11.011], [0.422, 7.996, 5.523], [2.076, 1.19, 10.14], [6.844, 6.213, 10.917], [5.425, 6.364, 10.195], [3.931, 3.467, 7.434], [6.352, 2.299, 7.533], [4.395, 0.877, 6.622], [0.125, 0.099, 5.466], [2.744, 9.601, 5.672], [9.623, 8.877, 14.557], [5.262, 0.129, 12.153], [9.46, 7.758, 6.253], [2.59, 2.064, 12.662], [7.792, 2.586, 6.88], [8.871, 6.288, 6.033], [5.871, 3.484, 11.959], [8.178, 2.391, 12.75], [7.438, 7.488, 15.293], [8.246, 1.367, 5.89], [7.323, 6.174, 14.319], [8.867, 2.793, 8.091], [10.526, 3.324, 16.673], [2.251, 5.004, 8.964], [7.91, 5.144, 8.414], [0.15, 7.679, 10.857], [3.472, 9.816, 8.445], [0.182, 9.003, 9.898], [10.384, 1.07, 20.194], [0.8, 1.092, 18.332], [1.976, 9.654, 24.361], [9.009, 7.865, 18.694], [4.91, 6.246, 16.107], [3.767, 4.647, 18.411], [8.867, 2.688, 20.705], [7.218, 6.156, 24.364], [3.6, 9.528, 20.732], [3.871, 7.704, 18.529], [2.29, 7.904, 22.544], [10.033, 9.659, 24.311], [10.03, 6.163, 24.319], [6.22, 3.88, 19.074], [7.801, 2.863, 16.986], [6.07, 0.906, 23.932], [4.82, 4.413, 22.351], [8.662, 6.159, 22.842], [6.046, 9.663, 20.519], [4.962, 7.953, 20.29], [4.82, 0.906, 22.346], [7.546, 4.408, 22.548], [7.631, 6.299, 19.201], [7.545, 0.907, 22.548], [3.564, 6.163, 20.631], [4.776, 6.166, 24.309], [8.962, 6.189, 20.762], [0.933, 2.796, 20.247], [6.074, 4.408, 23.936], [4.632, 0.734, 20.18], [7.544, 7.908, 22.55], [4.768, 4.503, 20.257], [2.293, 0.906, 22.544], [10.072, 0.908, 22.358], [10.032, 2.657, 24.313], [7.219, 9.658, 24.364], [2.291, 4.41, 22.538], [3.408, 9.655, 22.828], [4.777, 9.659, 24.301], [9.058, 8.202, 16.468], [1.864, 9.905, 18.105], [0.828, 0.906, 23.939], [10.072, 4.41, 22.359], [6.07, 7.907, 23.936], [7.301, 5.711, 17.405], [0.828, 4.407, 23.94], [4.174, 2.423, 16.348], [0.826, 7.905, 23.942], [1.178, 4.79, 18.441], [1.974, 6.152, 24.362], [9.845, 6.392, 16.286], [1.975, 2.66, 24.355], [6.439, 8.007, 18.798], [3.982, 2.659, 20.664], [7.748, 2.614, 18.962], [3.411, 6.158, 22.831], [8.66, 9.658, 22.84], [4.778, 2.658, 24.3], [10.41, 4.504, 20.265], [7.219, 2.657, 24.36], [6.37, 1.131, 19.152], [3.394, 0.693, 18.616], [8.662, 2.657, 22.838], [10.356, 8.008, 20.239], [3.409, 2.659, 22.826], [8.897, 0.898, 18.769], [0.963, 6.266, 20.375], [10.073, 7.904, 22.358], [0.875, 9.776, 20.092], [9.034, 4.615, 16.638], [7.555, 9.82, 19.166], [4.82, 7.906, 22.348], [5.39, 9.051, 12.741], [2.31, 6.475, 16.076], [4.876, 1.086, 13.385], [8.996, 4.5, 18.786], [3.639, 0.72, 15.209], [5.283, 10.262, 15.69], [1.241, 7.907, 18.531], [9.275, 6.85, 10.647], [8.878, 9.595, 20.713], [5.74, 4.121, 16.641], [7.44, 4.761, 15.1], [9.228, 10.504, 12.42], [5.63, 8.341, 16.657], [2.205, 2.745, 17.726], [2.988, 9.28, 16.519], [1.522, 8.461, 15.01], [6.485, 0.944, 11.374], [2.418, 6.291, 18.557], [9.871, 1.215, 16.431], [2.671, 9.994, 13.994], [1.84, 1.195, 16.081], [3.886, 3.799, 12.534], [10.716, 9.431, 16.754]]}, "run_times": ["melt and quench of 2 cells with the learned potential PET-MAD, 64 runs (167 atoms): 3,577 to 6,317 s each on 4 vCPUs (AMD EPYC, Intel Xeon).", "r²SCAN relaxation in VASP, 128 runs (167 atoms): 1,064 to 16,756 s each on 16 vCPUs (AMD EPYC, Intel Xeon).", "HSE06 single point in VASP, 4 runs (167 atoms): 1,799 to 2,546 s each on 16 vCPUs (AMD EPYC)."]}